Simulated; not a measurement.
{"reaction": "GeCl3(NHMe) → GeCl3 + NHMe", "what": "Loss of NHMe from trichloro(methylamino)germane as a radical, in the gas", "ligands": {"NHMe": "methylamido"}, "about": "Each species is calculated as one uncharged molecule in vacuum, in its lowest form found, whatever its form in a real solid, liquid or vapour. Molecules are chosen to fill series, and some have never been made.", "series": ["Loss of NHMe from MCl3(NHMe) as a radical, in the gas", "Loss of X from GeCl3X as a radical, in the gas", "Loss of NHMe from Ge(NHMe)Z3 as a radical, in the gas"], "method": {"program": "The DFT code, in Gaussian basis sets, with all electrons and scalar relativity (X2C).", "structures": "Shapes, conformers and spins were searched with the learned potential OrbMol-v2. The lowest few of each spin were then relaxed in PBE0-D3(BJ), which also gave the harmonic vibrations. That used x2c-TZVPPall on C and H, and the energies' basis on other atoms.", "energies": "Single points on those structures, each with a search for lower electronic states, in x2c-TZVPPall (quadruple zeta from K on) with added diffuse functions, and with no counterpoise correction. Open shells are unrestricted, and so is a singlet where that lowers it. Each species has the spin that is lowest in ωB97M-V, which is the main method. ωB97M(2) is a double hybrid.", "CCSD(T)": "On restricted Hartree–Fock orbitals, in x2c-TZVPPall, plus MP2's change on going to x2c-QZVPPall with added diffuse functions. Hf to Hg instead have cc-pwCVTZ-PP and cc-pwCVQZ-PP, with core potentials. The valence is correlated, with any shells just under it, and the rest is frozen. It isn't extrapolated to a complete basis.", "thermal_terms": "An ideal gas at 1 bar, of rigid rotors with PBE0-D3(BJ)'s unscaled harmonic vibrations. The entropy of modes under about 100 cm⁻¹ is damped by Grimme's formula. Only one conformer counts, so entropies and free energies of floppy molecules are rough. All the methods share these terms, and the spin–orbit shift.", "charges_and_bond_orders": "Intrinsic charges and spin populations come from the DFT code's own form of intrinsic atomic orbitals, and bond orders are Wiberg–Mayer indices in similar orbitals.", "spin_orbit_coupling": "Only degenerate radicals' first-order lowering is counted, from their PBE0 orbitals, or for a free atom from the DFT code's built-in PBE atom."}, "check_against_measurements": "This reaction counts as unchecked, as the check had too few cases like it. On 36 measured main-group bond enthalpies (nearly all to H, halogens or alkyls, and none of them to Ga or In), ωB97M-V is off by a mean of 10 kJ/mol (3.1%), and passes the marks that were set beforehand.", "check_of_the_search": "Of 139 random reactions that were searched again, with 2.5 times the effort and other random starts, 0 of 263 species and 2 of 32 saddles came out over 4 kJ/mol lower. The largest fall in a barrier was 41 kJ/mol (13%). The reaction enthalpies moved by a mean of 0.1 kJ/mol (0.04%). That leaves out 1 whose repeat hadn't ended.", "products_less_reactants": {"enthalpy_at_298_K_kJ_per_mol": {"ωB97M-V": 321.0, "PBE0-D3(BJ)": 308.6, "r²SCAN-D4": 294.3, "ωB97M(2)": 336.3, "CCSD(T)": 336.0}, "agreement": "The 5 values agree on its sign. They span 42 kJ/mol, or 13% of ωB97M-V's.", "its_parts_kJ_per_mol": {"ωB97M-V electronic energy": 334.8, "spin–orbit shift": 0.0, "PBE0-D3(BJ) zero-point energy": -16.3, "heating to 298 K": 2.5}, "PBE0-D3(BJ)_entropy_at_298_K_J_per_mol_K": 174, "ωB97M-V_Gibbs_energy_at_1_bar_kJ_per_mol": {"298 K": 269, "500 K": 233, "700 K": 197}, "D3(BJ)_dispersion's_part_of_PBE0's_value_kJ_per_mol": 11.2}, "the_broken_bond_in_PBE0-D3(BJ)": {"ligand": "NHMe", "distances_Å": {"Ge–N": 1.794}, "bond_order": 0.91, "relaxed_force_constant_N_per_m": 351, "ligand's_intrinsic_charge_e": -0.24, "ligand's_Bader_charge_e": -0.44, "electronic_energy_to_part_the_unrelaxed_fragments_kJ_per_mol": 329, "their_relaxation_afterwards_kJ_per_mol": {"the rest": -2, "the ligand": -6}}, "ceilings_on_the_rate": {"method": "A rough ceiling, as no path was searched: the equilibrium constant, times the rate at which the two products would rejoin if every collision of hard spheres 5 Å across did so, and at most kT/h. A barrier to rejoining, a change of spin or the need to line up makes the real rate lower, perhaps by powers of ten. It's the forward rate alone, in the high-pressure limit, so a small molecule at a reactor's pressure can be far slower, and a surface far faster. The rates aren't checked against measurements, and an error of 10 kJ/mol changes one 8-fold at 300 °C. The methods share their entropies, whose error can be tenfold too, and isn't in the spread.", "200 °C": {"log10_of_the_rate_per_s": {"ωB97M-V": -16.4, "PBE0-D3(BJ)": -15.0, "r²SCAN-D4": -13.4, "ωB97M(2)": -18.1, "CCSD(T)": -18.0}, "spread_across_methods_in_powers_of_ten": 4.6, "in_ωB97M-V": {"set_by": "the products' parting", "ΔH_kJ_per_mol": 320, "log10_of_the_prefactor_of_exp(−ΔH/RT)_per_s": 18.9}}, "300 °C": {"log10_of_the_rate_per_s": {"ωB97M-V": -10.2, "PBE0-D3(BJ)": -9.1, "r²SCAN-D4": -7.8, "ωB97M(2)": -11.6, "CCSD(T)": -11.6}, "spread_across_methods_in_powers_of_ten": 3.8, "in_ωB97M-V": {"set_by": "the products' parting", "ΔH_kJ_per_mol": 319, "log10_of_the_prefactor_of_exp(−ΔH/RT)_per_s": 18.8}}, "400 °C": {"log10_of_the_rate_per_s": {"ωB97M-V": -5.9, "PBE0-D3(BJ)": -4.9, "r²SCAN-D4": -3.8, "ωB97M(2)": -7.1, "CCSD(T)": -7.0}, "spread_across_methods_in_powers_of_ten": 3.3, "in_ωB97M-V": {"set_by": "the products' parting", "ΔH_kJ_per_mol": 318, "log10_of_the_prefactor_of_exp(−ΔH/RT)_per_s": 18.8}}}, "species": [{"species": "GeCl3(NHMe)", "name": "trichloro(methylamino)germane", "formula": "CH4Cl3GeN", "spin": "singlet", "starts_relaxed": {"by the learned potential": 16, "by DFT, until clearly higher": 1}, "in_PBE0-D3(BJ)": {"bonds_to_the_centre": [{"ligand": "Cl", "count": 2, "distances_Å": {"Ge–Cl": 2.123}, "bond_order": 0.88, "relaxed_force_constant_N_per_m": 264, "ligand's_intrinsic_charge_e": -0.28}, {"ligand": "Cl", "count": 1, "distances_Å": {"Ge–Cl": 2.141}, "bond_order": 0.84, "relaxed_force_constant_N_per_m": 243, "ligand's_intrinsic_charge_e": -0.31}, {"ligand": "NHMe", "count": 1, "distances_Å": {"Ge–N": 1.794}, "bond_order": 0.91, "relaxed_force_constant_N_per_m": 351, "ligand's_intrinsic_charge_e": -0.24}], "angles_degrees": {"Cl–Ge–Cl": [106, 108, 111], "Cl–Ge–N": [108, 109, 115]}, "centre's_charge_e": {"intrinsic": 1.12, "Bader": 2.04}, "dipole_moment_D": 2.6, "highest_filled_level_eV": -7.83, "orbital_gap_eV": 6.26, "zero_point_energy_kJ_per_mol": 154.6, "entropy_at_298_K_J_per_mol_K": 407, "strongest_harmonic_infrared_bands_[cm⁻¹,km/mol]": [[431, 71], [448, 100], [520, 102], [1122, 80], [3027, 50]], "atoms_Å": "Ge 0.000 0.000 0.000; Cl -0.949 0.489 -1.835; Cl -1.035 1.092 1.523; Cl 2.023 0.635 -0.012; C -1.303 -2.455 0.380; N -0.024 -1.781 0.212; H -1.777 -2.271 1.349; H -1.988 -2.128 -0.403; H -1.160 -3.529 0.258; H 0.684 -2.091 0.863"}}, {"species": "GeCl3", "name": "germanium trichloride", "formula": "Cl3Ge", "spin": "doublet", "⟨S²⟩_in_ωB97M-V": 0.754, "starts_relaxed": {"by the learned potential": 16, "by DFT, until clearly higher": 3}, "in_PBE0-D3(BJ)": {"bonds_to_the_centre": [{"ligand": "Cl", "count": 3, "distances_Å": {"Ge–Cl": 2.149}, "bond_order": 0.96, "relaxed_force_constant_N_per_m": 230, "ligand's_intrinsic_charge_e": -0.26}], "angles_degrees": {"Cl–Ge–Cl": [109]}, "centre's_charge_e": {"intrinsic": 0.78, "Bader": 1.49}, "centre's_intrinsic_spin_population": 0.59, "dipole_moment_D": 1.15, "highest_filled_level_eV": -7.64, "orbital_gap_eV": 2.95, "zero_point_energy_kJ_per_mol": 9.8, "entropy_at_298_K_J_per_mol_K": 336, "strongest_harmonic_infrared_bands_[cm⁻¹,km/mol]": [[128, 3], [162, 4], [379, 9], [418, 183]], "atoms_Å": "Ge 0.000 0.000 0.000; Cl 1.586 -1.138 -0.899; Cl 0.638 2.044 0.179; Cl -0.378 -0.783 1.965"}}, {"species": "NHMe", "name": "methylaminyl radical", "formula": "CH4N", "smiles": "C[NH]", "spin": "doublet", "⟨S²⟩_in_ωB97M-V": 0.754}], "run_times": ["search over shapes, conformers and spins, with the learned potential OrbMol-v2, 3 runs (4 to 10 atoms): 15 to 32 s each on 4 vCPUs (AMD EPYC).", "PBE0-D3(BJ) relaxations and vibrations, in the DFT code, 3 runs (4 to 10 atoms): 23 to 344 s each on 4 vCPUs (AMD EPYC).", "single points in four functionals, with PBE0's charges and bond orders, in the DFT code, 3 runs (4 to 10 atoms): 20 to 105 s each on 4 vCPUs (AMD EPYC).", "CCSD(T) in a triple-zeta basis, and MP2 in a quadruple-zeta one, in the DFT code (10 atoms): 73 s on 16 vCPUs (AMD EPYC).", "CCSD(T) in a triple-zeta basis, and MP2 in a quadruple-zeta one, in the DFT code (4 atoms): 48 s on 8 vCPUs (AMD EPYC).", "CCSD(T) in a triple-zeta basis, and MP2 in a quadruple-zeta one, in the DFT code (6 atoms): 11 s on 4 vCPUs (AMD EPYC).", "PBE0-D3(BJ) single points of the two unrelaxed fragments, in the DFT code (4 atoms): 10 s on 4 vCPUs (AMD EPYC)."]}